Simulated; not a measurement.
{"formula": "MgSc2SnO6", "space_group": "R3", "property": "dielectric response", "method": {"name": "r²SCAN perturbation theory, at 0 K", "program": "dft", "known_error": "In our tests against measurements, in r²SCAN, electronic permittivities under 5, in transition metals' compounds, were typically 10% off (4 crystals), and static ones under 20 were 4% off (85, mostly measured at room temperature)."}, "notes": ["The indices and the reflectance, at normal incidence, hold well below the gap and above the vibrations, and the polarisability is by Clausius and Mossotti's relation. A single permittivity is a mean over directions, and the single index and the reflectance follow from the mean electronic permittivity. The principal indices are listed lowest first, and the birefringence is their spread.", "Tensors have x along a and y in the plane of a and b, and a Born tensor is that of the atom at its site's listed position, with a row for each direction of the field. An element's sites are numbered in the structure's order.", "The listed frequencies are harmonic, at Γ and transverse, with each degenerate set given once. Stability away from Γ wasn't calculated.", "The static permittivity is for a cell that keeps its shape, so it leaves out any part from a piezoelectric strain.", "The values leave out spin–orbit coupling.", "The remaining notes are on the crystal's structure and ground state.", "The gap in r²SCAN is typically 20 to 30% too narrow, by our tests."], "structure": {"cell": {"a": 5.295, "c": 14.203}, "sites": [["Mg", "3a", 0, 0, 0], ["Sc", "3a", 0, 0, 0.2128], ["Sc", "3a", 0, 0, 0.7119], ["Sn", "3a", 0, 0, 0.5037], ["O", "9b", 0.0024, 0.704, 0.6043], ["O", "9b", 0.009, 0.3074, 0.1055]], "relaxed_in": "r²SCAN", "starting_structure": "a calculated one from the Alexandria database"}, "values": {"static_permittivity": 14.0, "electronic_permittivity": 3.99, "ionic_permittivity": 9.99, "refractive_index": 2.0, "principal_refractive_indices": [1.961, 2.014, 2.014], "birefringence": 0.054, "reflectance_below_the_gap": 0.111, "electronic_polarisability_Å3_per_formula_unit": 13.7, "static_permittivity_tensor": [[13.5, 0, 0], [0, 13.5, 0], [0, 0, 14.9]], "electronic_permittivity_tensor": [[4.06, 0, 0], [0, 4.06, 0], [0, 0, 3.84]], "born_charges_e": [{"site": "Mg", "mean": 2.19, "tensor": [[2.19, 0.06, 0], [-0.06, 2.19, 0], [0, 0, 2.19]]}, {"site": "Sc1", "mean": 3.78, "tensor": [[4.07, -0.3, 0], [0.3, 4.07, 0], [0, 0, 3.19]]}, {"site": "Sc2", "mean": 3.91, "tensor": [[3.83, 0.01, 0], [-0.01, 3.83, 0], [0, 0, 4.08]]}, {"site": "Sn", "mean": 3.93, "tensor": [[4.0, 0.26, 0], [-0.26, 4.0, 0], [0, 0, 3.78]]}, {"site": "O1", "mean": -2.29, "tensor": [[-1.83, -0.02, -0.19], [0.03, -2.79, -0.44], [-0.26, -0.42, -2.25]]}, {"site": "O2", "mean": -2.32, "tensor": [[-2.5, 0.04, -0.65], [0.01, -2.29, -0.05], [-0.79, -0.11, -2.17]]}], "infrared_active_frequencies_cm-1": [193, 235, 274, 275, 293, 296, 332, 345, 364, 406, 426, 443, 446, 508, 523, 592, 597, 650], "permittivity_that_each_adds": [0.0, 0.09, 0.51, 0.25, 2.61, 0.04, 2.25, 0.92, 0.0, 0.0, 0.51, 1.68, 0.68, 0.24, 0.11, 0.08, 0.01, 0.01], "other_optical_frequencies_cm-1": [], "highest_polar_longitudinal_frequency_cm-1": 718}, "ground_state": {"method": "r²SCAN", "program": "dft", "energy_above_hull_meV_per_atom": 41, "magnetic_order": "none"}, "notes_on_the_results": {"notes": ["Of the 9.99 that the ions add to the mean permittivity, 2.61 comes from the vibration at 293 cm⁻¹ (kinetic energy 70% O and 18% Mg), 2.25 from that at 332 cm⁻¹ (58% O and 30% Mg) and 1.68 from that at 443 cm⁻¹ (87% O). The lowest vibration that adds 0.1 or more is at 274 cm⁻¹ (58% O and 29% Sc), and adds 0.51. The polar vibrations' mean frequency, weighted by what each adds and taken over inverse squares, is 340 cm⁻¹.", "The lowest optical vibration's kinetic energy is 48% Sc, 35% Sn and 14% Mg, and the highest one's 100% O."]}, "run_times": {"this_property": ["r²SCAN DFPT Γ-point phonons, permittivity and Born charges with their ground state (10 atoms, 98 k-points, further k-points of its own for the field's response): 18 s on 16 vCPUs (Intel Xeon)."]}}